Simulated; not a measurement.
{"formula": "RuSn", "space_group": "Pm-3m", "property": "Mössbauer parameters", "of": {"nucleus": "99Ru"}, "method": {"name": "r²SCAN", "program": "dft", "known_error": "In our tests its isomer shifts missed 11 measured ones by 0.06 mm/s on average, of a range of 1.9."}, "notes": ["The parameters are for atoms at rest. Velocities are for the γ ray of 89.4 keV.", "The isomer shift is against Ru metal, from the density at the nucleus by a straight line that is fitted to the measured shifts of 11 sites. Four of those are complex ions, which we calculated in salts of our own choice.", "The values leave out spin–orbit coupling."], "values": {"sites": {"Ru": {"isomer_shift_mm_per_s": -0.79, "quadrupole_coupling_mm_per_s": 0}}}, "structure": {"cell": {"a": 3.208}, "sites": [["Ru", "1a", 0, 0, 0], ["Sn", "1b", 0.5, 0.5, 0.5]], "relaxed_in": "r²SCAN", "starting_structure": "a calculated one from the Open Quantum Materials Database"}, "ground_state": {"method": "r²SCAN", "program": "dft", "energy_above_hull_meV_per_atom": 63, "magnetic_order": "none"}, "notes_on_the_results": {"notes": ["By Löwdin's projections, Ru's d orbitals hold 7.68 electrons. These counts move charge from anions to cations, so they compare only between sites with like neighbours, and to about 0.03 electron."]}, "run_times": {"this_property": ["r²SCAN single point with electric field gradients, 2 runs (2 atoms): 6 s (11,664 k-points) and 13 s (32,000 k-points) on 4 vCPUs (AMD EPYC).", "r²SCAN single point (2 atoms, 6,912 k-points): 4 s on 4 vCPUs (AMD EPYC).", "Together these used 92 vCPU-seconds."]}}